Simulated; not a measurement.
{"formula": "SrZnP2", "space_group": "Pnma", "property": "Bader charges", "method": {"name": "r²SCAN, with Bader's analysis of the density", "program": "our DFT code", "known_error": "In our tests on over 100 crystals, our DFT code's and VASP's mean charges of an element differed by 0.01 e in the median, and by about 0.3 e at most, in perchlorates, where our DFT code's match a calculation with all the electrons."}, "notes": ["Sites are numbered by element in the order of the structure's list, and are given only where an element's atoms differ by 0.05 e or more.", "A Bader charge is not an oxidation state: in a salt it's usually smaller, and in an alloy it also counts how the atoms share the space.", "Our own script averages the atoms' charges, and gives any maximum of the density on a bond between two like atoms of a non-metal or metalloid to those atoms.", "Electrons between the atoms, as in an electride, count as an atom's unless the density has a maximum there."], "caution": "The crystal's structure or ground state is in some doubt; see the notes after the results.", "values": {"mean_charges_e": {"Sr": 1.43, "Zn": 0.58, "P": -1.01}, "charges_of_unlike_sites_e": {"P1": -0.68, "P2": -1.33}, "mean_basin_volumes_Å3": {"Sr": 18.7, "Zn": 13.0, "P": 26.3}}, "structure": {"cell": {"a": 21.731, "b": 3.856, "c": 4.02}, "sites": [["Sr", "4c", 0.1098, 0.25, 0.189], ["Zn", "4c", 0.2502, 0.25, 0.6878], ["P", "4c", 0.0029, 0.25, 0.6738], ["P", "4c", 0.3179, 0.25, 0.1878]], "relaxed_in": "r²SCAN", "starting_structure": "a calculated one from the Alexandria database"}, "ground_state": {"method": "r²SCAN", "program": "our DFT code", "energy_above_hull_meV_per_atom": 78, "magnetic_order": "none"}, "notes_on_the_results": {"notes": ["The remaining notes are on the crystal's structure and ground state.", "The ground state's bands, in r²SCAN, touch or overlap only slightly, and that functional can close a real gap."]}, "run_times": {"this_property": ["Our DFT code, r²SCAN single point with Bader charges (16 atoms, 128 k-points): 35 s on 4 vCPUs (AMD EPYC)."]}}